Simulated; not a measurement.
{"formula": "Ag2FeSbO6", "space_group": "P2_1/c", "property": "relaxed structure and formation energy", "method": {"name": "r²SCAN+U (U = 2.5 eV on Fe)", "program": "dft", "known_error": "On oxides and halides with a U in our tests, it missed measured formation enthalpies by 0.03 eV per atom and volumes by 1% on average. Its competing phases and elements may have used any of our builds. Put on one zero, their energies agreed within 0.13 meV per atom in nine of ten, but about one magnetic run in fifty ended in another state."}, "notes": ["A learned potential took the relaxation's first steps, and DFT finished it. No distortion of lower symmetry was looked for, except any that an order of spins or orbitals brings, so the crystal may be unstable against one.", "The values with spin–orbit coupling rest on a further run, with no atom moved and the spins started along c. All the others leave it out.", "The hull is built from a list of measured and predicted phases of these elements, in the same method. Most of those were relaxed by a learned potential and then loosely by DFT, which in a few left the potential's cell as it was.", "The energies of the metals with a U, and of O₂, F₂ and Cl₂, each have a shift that is fitted to measured formation enthalpies.", "A label such as O1 counts that element's sites, in the structure's order.", "The formation energy is relative to fcc Ag, Fe's fitted energy, rhombohedral Sb and O₂'s fitted energy.", "Our list of phases has no other structure of this formula, so none was compared.", "Its gap is called direct or indirect in the zone of the magnetic cell, which is twice as large as the crystal's primitive cell and folds its bands.", "r²SCAN+U can choose the wrong magnetic order, or give one to a crystal that really has none."], "caution": "Some of these results are doubtful; see the notes after them.", "structure": {"cell": {"a": 5.346, "b": 5.482, "c": 9.442, "beta": 123.43}, "sites": [["Ag", "4e", 0.2323, 0.0673, 0.7198], ["Fe", "2a", 0, 0, 0], ["Sb", "2d", 0.5, 0, 0.5], ["O", "4e", 0.1399, 0.049, 0.2569], ["O", "4e", 0.269, 0.7124, 0.0606], ["O", "4e", 0.3593, 0.2175, 0.0669]], "relaxed_in": "r²SCAN+U (U = 2.5 eV on Fe)", "before_relaxation": {"source": "a calculated one from the Open Quantum Materials Database", "space_group": "P2_1/c", "cell": {"a": 5.325, "b": 5.507, "c": 9.484, "beta": 123.97}, "sites": [["Ag", "4e", 0.24, 0.0711, 0.7256], ["Fe", "2a", 0, 0, 0], ["Sb", "2d", 0.5, 0, 0.5], ["O", "4e", 0.1314, 0.0538, 0.2552], ["O", "4e", 0.266, 0.7122, 0.0604], ["O", "4e", 0.3657, 0.2126, 0.0684]]}}, "values": {"formation_energy_eV_per_atom": -0.976, "energy_above_hull_meV_per_atom": 133, "band_gap_eV": 0.46, "gap_is_direct": false, "least_direct_gap_eV": 0.57, "density_g_per_cm3": 7.04, "volume_Å3_per_atom": 11.55, "magnetic_order": "antiferromagnetic", "kind_of_order_is_decided_in_this_method": true, "net_moment_μB_per_formula_unit": 0.0, "formation_energy_with_spin_orbit_eV_per_atom": -0.973, "band_gap_with_spin_orbit_eV": 0.44, "dimensions_of_bonding": 3, "is_polar": false, "nearest_neighbours_Å": {"Sb–O": 1.97, "Fe–O": 1.99, "Ag–O": 2.21}, "neighbours": {"Ag": "7 O (4 at 2.21 to 2.24 and 3 at 2.53 to 2.65 Å) [1 more O at 3.07 Å]", "Fe": "6 O (2 at 1.99, 2 at 2.04 and 2 at 2.12 Å) [FeO₆ octahedron, angles 84 to 96°]", "Sb": "6 O (2 at 1.97, 2 at 2.00 and 2 at 2.04 Å) [SbO₆ octahedron]", "O1": "1 Sb at 2.04 Å, 1 Fe at 2.12 Å and 2 Ag at 2.21 and 2.23 Å", "O2": "1 Fe at 1.99 Å, 1 Sb at 2.00 Å and 3 Ag (1 at 2.23, 1 at 2.60 and 1 at 2.65 Å)", "O3": "1 Sb at 1.97 Å, 1 Fe at 2.04 Å and 2 Ag at 2.24 and 2.53 Å"}, "shortest_distances_of_other_pairs_Å": {"Ag–Fe": 2.94, "Ag–Sb": 3.13, "Ag–Ag": 3.55, "Fe–Sb": 3.83}, "lowest_mixture_of_other_formulas": [{"formula": "FeSbO4", "space_group": "I4_1md", "share_of_atoms": 0.6, "formation_energy_eV_per_atom": -1.694, "structure_is_from": "the Materials Project"}, {"formula": "AgO", "space_group": "P2_1/c", "share_of_atoms": 0.4, "formation_energy_eV_per_atom": -0.23, "structure_is_from": "the Materials Project"}], "energy_above_that_mixture_meV_per_atom": 133}, "notes_on_the_results": {"notes": ["Through its 7 O, Ag shares a face with 1 Fe, edges with 3 Ag, 1 Fe and 3 Sb, and corners with 4 Ag, 2 Fe and 1 Sb. Through its 6 O, Fe shares faces with 2 Ag, edges with 2 Ag, and corners with 4 Ag and 6 Sb. Through its 6 O, Sb shares edges with 6 Ag, and corners with 2 Ag and 6 Fe.", "Occupations of the d shells' natural orbitals, out of 1 for each spin, with U = 2.5 eV on Fe: Fe, majority 1.00 × 2, 0.99 × 2, 0.98 and minority 0.25, 0.23, 0.11, 0.09, 0.08.", "The electrons with a U may settle in several states, and this is the lowest that a search found in this cell.", "The crystal has moments on Ag, which has no U, and in our tests on such compounds the gap in r²SCAN+U was typically a third of HSE06's.", "The search for the ground state also went on from the structure and moments of another calculation of this crystal, which had ended lower than its usual starts, and whose times aren't counted here."]}, "run_times": {"relaxation_and_ground_state": ["The learned potential PET-OMat, first guess at the structure, which DFT may not use (20 atoms): 11 s on 4 vCPUs (AMD EPYC).", "r²SCAN+U single point, 6 runs: from 13 s (20 atoms, 60 k-points, light settings) to 25 s (40 atoms, 12 k-points, spin-polarised, light settings) on 4 vCPUs, summing to 1.9 min.", "r²SCAN+U single point, 22 runs (spin-polarised): from 8 s (20 atoms, 72 k-points, light settings) to 53 s (40 atoms, 96 k-points) on 16 vCPUs (AMD EPYC), summing to 6.0 min.", "r²SCAN+U search for the lowest filling of the orbitals, 2 runs (spin-polarised, light settings): 24 s (40 atoms, 9 k-points) and 2.0 min (20 atoms, 12 k-points) on 4 vCPUs.", "r²SCAN+U search for the lowest filling of the orbitals (40 atoms, 8 k-points, spin-polarised, light settings): 13 s on 16 vCPUs (Intel Xeon).", "r²SCAN+U relaxation, 3 runs (spin-polarised): from 29 s (20 atoms, 90 k-points, 7 steps) to 49 s (40 atoms, 45 k-points, 6 steps) on 16 vCPUs (AMD EPYC), summing to 1.9 min.", "r²SCAN+U single point, 4 runs (40 atoms, spin-polarised): from 9 s (12 k-points, light settings) to 91 s (96 k-points) on 16 vCPUs (Intel Xeon), summing to 2.6 min.", "r²SCAN+U relaxation, 4 runs (40 atoms, spin-polarised): from 58 s (48 k-points, 5 steps) to 9.2 min (45 k-points, 6 steps) on 16 vCPUs (Intel Xeon), summing to 16 min.", "r²SCAN+U single point with band energies, 4 runs (40 atoms, spin-polarised): from 42 s (84 k-points, bands at 15 k-points) to 5.2 min (84 k-points, bands at 176 k-points) on 16 vCPUs (Intel Xeon), summing to 9.1 min.", "r²SCAN+U+SOC single point with band energies (40 atoms, 30 k-points, bands at 15 k-points): 12 min on 16 vCPUs (Intel Xeon).", "Together these used 13 vCPU-hours."]}}